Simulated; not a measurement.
{"formula": "LiEuO2", "space_group": "Pnma", "property": "magnetic ordering temperature, exchange couplings and magnons", "method": {"name": "r²SCAN+U (U = 5.4 eV on Eu) linear response, with a classical Monte Carlo", "program": "The DFT code and UppASD 6.0.2", "known_error": "Our tests had too few crystals with such spins to give its error."}, "notes": ["The spins are turned slightly, with all the electrons free to relax, and the energy is mapped on E = −Σ J e·e over pairs of unit vectors, so a positive J favours parallel spins.", "The response is on a k-mesh of 120 points, with 172 empty bands and a smearing of 0.05 eV.", "The Curie–Weiss temperature is much rougher than an ordering temperature, and can have the wrong sign where couplings compete.", "With the same couplings, quantum spins S would have mean-field and Curie–Weiss temperatures (S + 1)/S times as large as these classical ones.", "The model leaves out the spins' dipolar energy, which matters where they order at a few kelvin.", "With a U the couplings and magnons may still be too strong. Classical spins order too low, which can hide that in the temperature.", "The remaining notes are on the crystal's structure and ground state.", "A real form can lie above another if it is made at high pressure or temperature. DFT can also misrank two forms, as r²SCAN puts rutile above anatase, and hcp Co above bcc.", "r²SCAN puts Eu's filled 4f levels too high, which narrows the gap of a compound of divalent Eu or closes it, and its volume can be 5% too small. It also binds trivalent Eu too weakly, by about 0.6 eV for each Eu atom beyond its usual error, in our test against measurement.", "Beside the open 4f shell of trivalent Ce, Eu or Yb, the gap in r²SCAN usually opens at the 4f levels, and was 4 to 8 times too narrow in our tests on five oxides.", "r²SCAN can choose the wrong magnetic order, or give one to a crystal that really has none."], "caution": "Some of these results are doubtful; see the notes after them.", "values": {"curie_temperature_K": null}, "structure": {"cell": {"a": 11.36, "b": 3.462, "c": 5.342}, "sites": [["Li", "4c", 0.0643, 0.25, 0.097], ["Eu", "4c", 0.3598, 0.25, 0.0466], ["O", "4c", 0.0289, 0.25, 0.7479], ["O", "4c", 0.1996, 0.25, 0.3045]], "relaxed_in": "r²SCAN", "starting_structure": "a calculated one from the Materials Project"}, "ground_state": {"method": "r²SCAN", "program": "dft", "energy_above_hull_meV_per_atom": 15, "magnetic_order": "ferromagnetic"}, "notes_on_the_results": {"notes": ["None of the figures below is given as a value, since its Eu has the moment of the trivalent ion, whose real orbital moment cancels its spin, so that the real crystal may lack the model's spins on Eu.", "In this calculation it is an insulator. Its spins are Eu 6.00 μB, with what they induce around them.", "The chief couplings in meV, each with the first atom's number of such neighbours: Eu–Eu +0.56 (2 at 3.46 Å), +0.05 (2 at 3.66 Å), +0.05 (4 at 4.04 Å).", "All of one atom's couplings add up to: Eu +1.48 meV. The model fades them out between 7 and 14 Å, and each sum is of the faded ones, though the chief couplings are given whole.", "In the model this order is stable against every small turn, so no spiral, canting or other order lies lower.", "In a classical Monte Carlo (UppASD) it orders at 3.2 K, against 5.7 K in mean field. The Curie–Weiss temperature is +5.7 K for these classical spins.", "Magnons, by UppASD's linear spin-wave theory without anisotropy: their band is 0.89 meV wide, and the stiffness D of ħω = Dq² is 0.77 meV Å², the geometric mean of three principal values that run from 0.39 to 2.5. That is an exchange stiffness A of 0.04 pJ/m.", "In our tests this response put near neighbours' couplings up to about 4 meV too far in favour of the order that it started from. With couplings as weak as these, that can decide whether the order is stable, and raise its temperature and its magnons' energies and speeds.", "The remaining notes are on the crystal's structure and ground state.", "Another structure of this formula, one built by analogy in space group P2_1/c, lies 8 meV per atom below the crystal.", "Its Eu has a moment of about 6 μB, which marks it as trivalent, or nearly so. The real trivalent ion has no moment in its ground state, since its orbital moment, which is left out here, cancels its spin. r²SCAN also puts its one empty majority-spin 4f level at or just above the Fermi level, which closes any real gap or makes it far too narrow."]}, "run_times": {"this_property": ["r²SCAN+U single point (16 atoms, 72 k-points, spin-polarised, light settings): 21 s on 4 vCPUs (AMD EPYC).", "r²SCAN+U single point with exchange couplings (16 atoms, 120 k-points, spin-polarised): 4.4 min on 16 vCPUs (AMD EPYC).", "UppASD, classical Heisenberg Monte Carlo temperature scan with the model's ground state and spin waves (4 spins and 420 couplings per cell, supercells of some thousands of spins): 26 s on 16 vCPUs (AMD EPYC).", "Together these used 79 vCPU-minutes."]}}